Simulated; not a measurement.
{"formula": "Th4CmO10", "space_group": "I4/mmm", "property": "relaxed structure and formation energy", "method": {"name": "r²SCAN", "program": "dft", "known_error": "On compounds of Pa to Cm in our tests, with or without rVV10, it missed over 50 measured formation enthalpies by 0.07 to 0.08 eV per atom and 147 volumes by 2.2% on average."}, "notes": ["DFT took every step of the relaxation. No distortion of lower symmetry was looked for, except any that an order of spins or orbitals brings, so the crystal may be unstable against one.", "The values with spin–orbit coupling rest on a further run, with no atom moved and the spins started along c. All the others leave it out. With Pa to Cm we haven't tested the coupling's effect on the formation energy against measurement, and it can differ much between functionals and between programs.", "The hull is built from a list of measured and predicted phases of these elements, in the same method. Most of those were relaxed by a learned potential and then loosely by DFT, which in a few left the potential's cell as it was.", "In our tests the cohesive energies of Th to Cm missed by up to 1 eV per atom.", "The density takes Cm's mass number as 247.", "A label such as Th1 counts that element's sites, in the structure's order.", "The formation energy is relative to fcc Th, antiferromagnetic distorted double hcp Cm and O₂ molecules.", "Nearly all the compounds of Cm from which the hull is built are copies of like elements' compounds, so a missing competing phase is likelier than usual.", "A partly filled 5f shell has several states in r²SCAN, and a calculation can end in one that is up to 0.1 eV per atom above the lowest, with another gap and another ranking of the magnetic orders.", "The moments on curium are the spins alone, without the orbital moment, which opposes the spin and is usually as large or larger. The real moments on curium, and their order, may be quite different, or they may vanish.", "r²SCAN can choose the wrong magnetic order, or give one to a crystal that really has none."], "structure": {"cell": {"a": 3.938, "c": 27.794}, "sites": [["Th", "4e", 0, 0, 0.1994], ["Th", "4e", 0, 0, 0.4019], ["Cm", "2a", 0, 0, 0], ["O", "4d", 0, 0.5, 0.25], ["O", "8g", 0, 0.5, 0.0483], ["O", "8g", 0, 0.5, 0.1489]], "relaxed_in": "r²SCAN", "before_relaxation": {"source": "a guess, made by putting other elements into another crystal's structure, with its cell estimated from like compounds, by learned potentials and a fit to DFT's volumes", "space_group": "I4/mmm", "cell": {"a": 3.939, "c": 27.841}, "sites": [["Th", "4e", 0, 0, 0.1996], ["Th", "4e", 0, 0, 0.4014], ["Cm", "2a", 0, 0, 0], ["O", "4d", 0, 0.5, 0.25], ["O", "8g", 0, 0.5, 0.0485], ["O", "8g", 0, 0.5, 0.1491]]}}, "values": {"formation_energy_eV_per_atom": -3.949, "energy_above_hull_meV_per_atom": 12, "cohesive_energy_eV_per_atom": 7.68, "band_gap_eV": 0.36, "gap_is_direct": false, "least_direct_gap_eV": 0.39, "density_g_per_cm3": 10.29, "volume_Å3_per_atom": 14.36, "magnetic_order": "antiferromagnetic", "kind_of_order_is_decided_in_this_method": true, "net_moment_μB_per_formula_unit": 0.0, "formation_energy_with_spin_orbit_eV_per_atom": -3.957, "band_gap_with_spin_orbit_eV": 0.39, "dimensions_of_bonding": 3, "is_polar": false, "nearest_neighbours_Å": {"Cm–O": 2.38, "Th–O": 2.41}, "neighbours": {"Th1": "8 O at 2.42 Å [ThO₈ cube]", "Th2": "8 O (4 at 2.41 and 4 at 2.42 Å) [ThO₈ cube]", "Cm": "8 O at 2.38 Å [CmO₈ cube]", "O1": "4 Th at 2.42 Å", "O2": "2 Cm at 2.38 Å and 2 Th at 2.41 Å", "O3": "4 Th at 2.42 Å"}, "shortest_distances_of_other_pairs_Å": {"Th–Cm": 3.9, "Th–Th": 3.94, "Cm–Cm": 3.94}, "lowest_mixture_of_other_formulas": [{"formula": "ThO2", "space_group": "Fm-3m", "share_of_atoms": 0.8, "formation_energy_eV_per_atom": -4.194, "structure_is_from": "the Materials Project"}, {"formula": "CmO2", "space_group": "Fm-3m", "share_of_atoms": 0.2, "formation_energy_eV_per_atom": -3.026}], "energy_above_that_mixture_meV_per_atom": 12}, "notes_on_the_results": {"notes": ["Through its 8 O, Th1 shares edges with 12 Th. Through its 8 O, Th2 shares edges with 8 Th and 4 Cm. Through its 8 O, Cm shares edges with 8 Th and 4 Cm.", "Another structure of this formula, one built by analogy in space group I4/m, is level with the crystal, and has nearly the same volume.", "The relaxed crystal is itself among the listed phases, one built by analogy with a form of CeTh₄O₁₀.", "Thorium and curium have no stable isotopes, so this crystal is radioactive.", "Its gap is called direct or indirect in the zone of the magnetic cell, which is twice as large as the crystal's primitive cell and folds its bands. r²SCAN puts the filled 5f levels of curium too high and the empty ones too low, so the real gap may be much wider than r²SCAN's, as it was by 1.5 to 2 eV in our tests of three dioxides.", "Spin–orbit coupling changes the gap by at most a third, and on average narrows the direct gaps by under a third of the least one, so the bands are taken not to be inverted by it."]}, "run_times": {"relaxation_and_ground_state": ["r²SCAN single point, 3 runs (15 atoms, spin-polarised): from 30 s (49 k-points) to 1.7 min (200 k-points, light settings) on 4 vCPUs (Intel Xeon), summing to 3.0 min.", "r²SCAN single point, 5 runs (spin-polarised): from 16 s (30 atoms, 64 k-points, light settings) to 3.9 min (30 atoms, 200 k-points) on 16 vCPUs, summing to 6.5 min.", "r²SCAN relaxation, 2 runs (spin-polarised): 1.8 min (15 atoms, 200 k-points, 5 steps) and 2.6 min (30 atoms, 60 k-points, 4 steps) on 16 vCPUs (Intel Xeon).", "r²SCAN single point with band energies, 3 runs (30 atoms, spin-polarised): from 58 s (30 k-points, bands at 10 k-points) to 3.7 min (200 k-points, bands at 37 k-points) on 16 vCPUs (Intel Xeon), summing to 7.5 min.", "r²SCAN+SOC single point with band energies, 2 runs (30 atoms, 30 k-points): 5.0 min (bands at 10 k-points) and 24 min (with a search for the band edges over many further k-points) on 16 vCPUs (AMD EPYC).", "Together these used 13 vCPU-hours."]}}